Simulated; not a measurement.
{"case": "Al in place of Si at the interface of TiSi(101) on Si(001)", "method": "The results below are calculated by density functional theory, and not measured. Each follows the name of its functional. The learned potential PET-MAD relaxed 251 starting structures. From its lowest and displacements of the best, r²SCAN in our DFT code (PAW, 500 eV, Gaussian smearing of 0.1 eV) relaxed 24 to 0.02 eV/Å on a shifted 3×3 k-mesh, and gave the listed sites' values on 6×6. The slab has a dipole correction. Its two ends are held, at the distance that PET-MAD's relaxation or else the clean cell gave, unless r²SCAN's stress across it was over 0.3 GPa and so reset that. HSE06, also in our DFT code, ran on the whole cell at r²SCAN's structures. Its value is its difference from r²SCAN on 4×4, added to r²SCAN's. Taking that on 3×3 instead moves the energies and shifts that are given by up to 0.02 eV. For 3 of HSE06's sites our DFT code warned that a state with a gap or unpaired electrons might lie lower, which wasn't pursued. Band edges are the bulk crystal's in the same functional, placed in the cell by the potential at its atoms. For the lower density, only each region's lowest site, and any undistorted rival of a distorted one, were relaxed again by r²SCAN in a wider cell, with spin where they had it and values on 3×3. The meshes leave a change of under about 0.03 eV between the densities unresolved. A site has spin only where a moment is given. Nothing has spin–orbit coupling.", "check_against_measurements": "This method failed its check against measurements: r²SCAN missed 14 segregation and partition energies at silicides and germanides by 0.46 eV (root mean square), against 0.28 eV for guessing zero, though nearly all of those rest on one study each and about half weren't at equilibrium. Its shifts at the lowest site missed 22 measured changes in the effective barrier, mostly at unknown densities of dopant, by 0.26 eV, against 0.29 eV for guessing no change, and had the right sign for only 11 of the 15 that were 0.1 eV or more. No measurement tested the segregation energy from the semiconductor's interior, which site is lowest, the barriers themselves, or any value in HSE06 or at the lower density.", "numerical_checks": "In 24 cases at contacts, r²SCAN single points in VASP came within 0.08 eV of our DFT code's for one segregation energy each and any shift, and a finer k-mesh moved those by up to 0.04 eV. A longer search found no lower site for that energy but for a form of Se in Si that only a dense sheet can take. A slab thinner by a fifth moved four dopants' energies at one contact by up to 0.07 eV from the semiconductor's interior and 0.13 eV from the metal's.", "limits": "This is one ordered interface at 0 K, with one dopant atom in each cell. It has no steps, dislocations, vacancies, clusters or second phases, which can dominate a real sample, and nothing tests whether so much of the dopant would dissolve.", "interface": "Calculated figures here are r²SCAN's, unless another method is named. TiSi (FeB type, space group Pnma, with a = 6.51, b = 3.63 and c = 4.99 Å before straining) is laid with its (101) face on Si(001), and its [0 1 0] direction along the semiconductor's [1 −1 0]. The semiconductor has r²SCAN's own lattice, and the contact is strained to fit it, by +6.0% along that direction and −6.1% across it. This orientation was picked because it fits a small cell, and needn't be the one in which a real film grows. The Si ends in a plane of 4 Si, with 2 bonds between those atoms. The next plane has 4 Si and 2 Ti, and the one over it 4 Si and 2 Ti. The bonds from the semiconductor to the contact, up to 1.2 times the sum of the covalent radii, are 8 Si–Ti of 2.70 to 2.83 Å and 2 Si–Si of 2.55 Å. The slab has 30 Å of the semiconductor under 13 Å of the contact. The contact's far face is held on the strained crystal's sites, and is bare. Hydrogen closes every bond of the semiconductor's far face. The learned potential PET-MAD searched over where each crystal ends and how the two lie, with single atoms of Ti and Si added or removed, and r²SCAN relaxed 10 of its lowest structures. The lowest of those was taken. Short anneals with that potential then found no lower arrangement of the same atoms. The search may have missed a lower structure, and kept only abrupt ones, so any mixing or further reaction of the two crystals is left out. The structure wasn't compared with a measured one.", "definitions": "The segregation energy is that of the cell with Al on the lowest site found at the interface, less that with it on the lowest found in one side's interior, both in place of Si. It is negative where the dopant prefers the interface, which reaches from about 3.6 Å under the boundary to 4.0 Å over it. The boundary is the height at which Si, below, meets TiSi. The energies in sites count from that lowest site at the interface. Every cell is neutral and has one dopant, so in an interior too the dopants form a sheet. Its carriers can pass to the other side, 1 to 2 nm away, so that reference isn't a bulk crystal's at a set Fermi level. The shift is the doped cell's barrier for electrons less the clean cell's, from the electrostatic potential at the deep atoms of each side, so that it includes any band bending in the first 1 to 2 nm. The barrier for holes changes by as much the other way. A barrier lies between the Fermi level and a band edge of bulk Si, and is negative where the Fermi level is in that band. Al was also tried in place of Ti or as an interstitial, with DFT only where the potential put that near the lowest. Sites that replace different atoms are compared at the chemical potentials that the crystals Si and TiSi set.", "warnings": ["Some of these results are doubtful; see the notes after them."], "dopant_density_in_1e14_per_cm2": 1.69, "segregation_energy_eV": {"from the interior of Si": {"r2SCAN": -1.24, "HSE06": -1.43}, "from the interior of TiSi": {"r2SCAN": -0.98, "HSE06": -1.01}}, "electron_barrier_shift_eV": {"r2SCAN": 0.08, "HSE06": 0.1}, "lowest_site_at_the_interface": {"relaxed_in": "r2SCAN", "place": "the first atomic layer of Si", "sort": "in place of Si", "height_over_the_boundary_A": -0.8, "neighbours": "4 Si at 2.50 to 2.65 Å and 2 Ti at 2.76 Å", "replaces_atom": 82}, "partition_energy_eV": {"inside TiSi less inside Si": {"r2SCAN": -0.26, "HSE06": -0.41}}, "barriers_eV": {"r2SCAN": {"clean": {"for electrons": 0.44, "for holes": 0.34}, "doped": {"for electrons": 0.52, "for holes": 0.26}}, "HSE06": {"clean": {"for electrons": 0.6, "for holes": 0.56}, "doped": {"for electrons": 0.7, "for holes": 0.46}}}, "at_a_lower_density_in_r2SCAN": {"dopant_density_in_1e14_per_cm2": 0.84, "segregation_energy_eV": {"from the interior of Si": -1.23, "from the interior of TiSi": -1.01}, "electron_barrier_shift_eV": 0.05, "neighbours_at_the_interface": "4 Si at 2.51 to 2.66 Å and 2 Ti at 2.77 Å"}, "sites": [{"relaxed_in": "r2SCAN", "place": "the interior of Si", "sort": "in place of Si", "height_over_the_boundary_A": -15.6, "neighbours": "4 Si at 2.42 Å", "replaces_atom": 44, "counts_as_the_interface": false, "energy_eV": {"r2SCAN": 1.24, "HSE06": 1.43}, "raises_the_upper_ends_levels_against_the_lowers_by_eV": {"r2SCAN": -0.35}}, {"relaxed_in": "r2SCAN", "place": "the seventh atomic layer of Si", "sort": "in place of Si", "height_over_the_boundary_A": -8.8, "neighbours": "4 Si at 2.42 Å", "replaces_atom": 49, "counts_as_the_interface": false, "energy_eV": {"r2SCAN": 1.18}, "raises_the_upper_ends_levels_against_the_lowers_by_eV": {"r2SCAN": -0.32}}, {"relaxed_in": "r2SCAN", "place": "the third atomic layer of Si", "sort": "in place of Si", "height_over_the_boundary_A": -3.3, "neighbours": "4 Si at 2.41 to 2.42 Å", "replaces_atom": 80, "counts_as_the_interface": true, "energy_eV": {"r2SCAN": 0.85, "HSE06": 0.9}, "electron_barrier_shift_eV": {"r2SCAN": 0.33, "HSE06": 0.5}}, {"relaxed_in": "r2SCAN", "place": "the first atomic layer of Si", "sort": "in place of Si", "height_over_the_boundary_A": -0.8, "neighbours": "4 Si at 2.50 to 2.65 Å and 2 Ti at 2.76 Å", "replaces_atom": 82, "counts_as_the_interface": true, "energy_eV": {"r2SCAN": 0.0, "HSE06": 0.0}, "electron_barrier_shift_eV": {"r2SCAN": 0.08, "HSE06": 0.1}}, {"relaxed_in": "r2SCAN", "place": "the first atomic layer of Si", "sort": "in place of Si", "height_over_the_boundary_A": -0.6, "neighbours": "6 Si at 2.47 to 2.74 Å and 1 Ti at 2.90 Å", "replaces_atom": 88, "counts_as_the_interface": true, "energy_eV": {"r2SCAN": 0.35}, "electron_barrier_shift_eV": {"r2SCAN": 0.11}}, {"relaxed_in": "r2SCAN", "place": "the first atomic layer of TiSi", "sort": "in place of Si", "height_over_the_boundary_A": 0.4, "neighbours": "3 Si at 2.55 to 2.58 Å and 4 Ti at 2.73 to 3.01 Å", "replaces_atom": 106, "counts_as_the_interface": true, "energy_eV": {"r2SCAN": 0.2}, "electron_barrier_shift_eV": {"r2SCAN": 0.04}}, {"relaxed_in": "r2SCAN", "place": "the first atomic layer of TiSi", "sort": "in place of Si", "height_over_the_boundary_A": 0.8, "neighbours": "4 Si at 2.56 to 2.64 Å and 4 Ti at 2.70 to 2.85 Å", "replaces_atom": 107, "counts_as_the_interface": true, "energy_eV": {"r2SCAN": 0.17}, "electron_barrier_shift_eV": {"r2SCAN": -0.03}}, {"relaxed_in": "r2SCAN", "place": "the interior of TiSi", "sort": "in place of Si", "height_over_the_boundary_A": 8.5, "neighbours": "2 Si at 2.47 Å and 7 Ti at 2.62 to 2.80 Å", "replaces_atom": 132, "counts_as_the_interface": false, "energy_eV": {"r2SCAN": 0.98, "HSE06": 1.01}}, {"relaxed_in": "r2SCAN", "place": "the interior of TiSi", "sort": "in place of Si", "height_over_the_boundary_A": 8.9, "neighbours": "2 Si at 2.46 Å and 7 Ti at 2.56 to 2.72 Å", "replaces_atom": 133, "counts_as_the_interface": false, "energy_eV": {"r2SCAN": 1.02}}], "change_in_an_electrons_potential_energy": {"about": "In r²SCAN, with the dopant on that lowest site: the median over the other atoms in slices of 4 Å, against the deep atoms of Si.", "height_over_the_boundary_A": [-30, -27, -22, -18, -14, -10, -6, -2, 2, 6, 10, 13], "eV": [0.0, 0.0, 0.0, 0.0, 0.0, 0.0, 0.0, 0.02, -0.06, -0.07, -0.08, -0.08]}, "structures": {"about": "Cartesian positions in Å, both relaxed in r²SCAN. The doped one has the lowest site at the interface, and began from PET-MAD's relaxed structure. Atoms count from 1.", "cell": [[7.6993, 0.0, 0.0], [0.0, 7.6993, 0.0], [0.0, 0.0, 58.937]], "boundary_z": 38.38, "held_atoms": [1, 2, 9, 10, 17, 18, 25, 26, 33, 34, 35, 36, 37, 38, 39, 40, 143, 144, 146, 147, 148, 149, 154, 155, 157, 158, 159, 160], "clean": ["Si 3.558 3.859 7.873", "Si 3.905 5.785 9.158", "Si 5.826 1.935 10.518", "Si 5.789 3.859 11.877", "Si 0.015 0.010 13.238", "Si 0.017 1.935 14.599", "Si 1.942 5.784 15.960", "Si 1.942 0.009 17.321", "Si 3.558 0.010 7.871", "Si 3.905 1.934 9.159", "Si 5.826 5.784 10.518", "Si 5.789 0.010 11.878", "Si 0.015 3.859 13.238", "Si 0.017 5.784 14.599", "Si 1.942 1.934 15.960", "Si 1.942 3.859 17.322", "Si 7.407 3.860 7.876", "Si 0.057 5.785 9.161", "Si 1.977 1.935 10.519", "Si 1.940 3.860 11.879", "Si 3.865 0.010 13.239", "Si 3.867 1.935 14.600", "Si 5.792 5.784 15.960", "Si 5.792 0.009 17.321", "Si 7.407 0.011 7.877", "Si 0.057 1.935 9.160", "Si 1.977 5.784 10.519", "Si 1.940 0.010 11.879", "Si 3.865 3.859 13.239", "Si 3.867 5.784 14.600", "Si 5.792 1.934 15.960", "Si 5.792 3.859 17.322", "H 2.086 3.859 7.664", "H 4.129 3.859 6.501", "H 2.086 0.010 7.659", "H 4.132 0.010 6.502", "H 0.270 3.860 6.501", "H 5.933 3.861 7.679", "H 5.932 0.012 7.684", "H 0.266 0.010 6.500", "Si 3.867 3.859 18.683", "Si 3.867 5.784 20.044", "Si 5.792 1.933 21.404", "Si 5.792 3.858 22.764", "Si 0.018 0.009 24.129", "Si 0.018 1.936 25.489", "Si 1.943 5.779 26.847", "Si 1.943 0.006 28.202", "Si 3.868 3.860 29.581", "Si 3.867 0.009 18.682", "Si 3.867 1.933 20.043", "Si 5.792 5.784 21.405", "Si 5.792 0.009 22.767", "Si 0.018 3.857 24.124", "Si 0.018 5.780 25.487", "Si 1.943 1.936 26.850", "Si 1.943 3.859 28.217", "Si 3.868 0.005 29.560", "Si 0.018 3.859 18.683", "Si 0.018 5.784 20.044", "Si 1.942 1.933 21.404", "Si 1.942 3.858 22.764", "Si 3.867 0.009 24.129", "Si 3.867 1.936 25.489", "Si 5.792 5.779 26.847", "Si 5.792 0.006 28.202", "Si 0.018 3.860 29.581", "Si 0.018 0.009 18.682", "Si 0.018 1.933 20.043", "Si 1.942 5.784 21.405", "Si 1.942 0.009 22.767", "Si 3.867 3.857 24.124", "Si 3.867 5.780 25.487", "Si 5.792 1.936 26.850", "Si 5.792 3.859 28.217", "Si 0.018 0.005 29.560", "Si 3.868 5.793 30.936", "Si 5.792 1.918 32.286", "Si 5.792 3.852 33.621", "Si 0.018 0.026 35.060", "Si 0.018 1.956 36.416", "Si 1.943 4.908 37.554", "Si 3.868 1.921 30.927", "Si 5.792 5.797 32.298", "Si 5.792 0.013 33.684", "Si 0.018 3.820 34.972", "Si 0.018 5.747 36.340", "Si 1.943 2.476 37.736", "Si 0.018 5.793 30.936", "Si 1.943 1.918 32.286", "Si 1.943 3.851 33.621", "Si 3.868 0.026 35.060", "Si 3.868 1.956 36.416", "Si 5.793 4.908 37.555", "Si 0.018 1.921 30.927", "Si 1.943 5.797 32.299", "Si 1.943 0.013 33.684", "Si 3.868 3.820 34.972", "Si 3.868 5.747 36.341", "Si 5.792 2.475 37.736", "Ti 0.018 6.099 39.031", "Ti 1.943 6.933 41.613", "Ti 1.943 2.291 40.561", "Si 0.018 0.567 40.462", "Si 1.943 4.845 40.227", "Si 1.943 0.226 38.945", "Si 0.018 3.559 39.370", "Ti 0.018 1.436 42.909", "Ti 1.943 5.262 44.535", "Ti 0.018 4.492 41.888", "Si 0.018 3.557 44.438", "Si 1.943 0.146 44.112", "Si 1.943 3.149 42.990", "Si 0.018 6.550 43.343", "Ti 3.868 6.099 39.031", "Ti 5.792 6.933 41.613", "Ti 5.793 2.291 40.560", "Si 3.868 0.567 40.462", "Si 5.793 4.845 40.227", "Si 5.792 0.225 38.945", "Si 3.868 3.559 39.371", "Ti 3.868 1.436 42.909", "Ti 5.793 5.262 44.535", "Ti 3.867 4.492 41.888", "Si 3.868 3.557 44.438", "Si 5.793 0.146 44.111", "Si 5.793 3.149 42.990", "Si 3.868 6.550 43.343", "Ti 1.943 2.208 45.552", "Ti 0.018 4.408 46.861", "Ti 0.018 7.451 45.845", "Si 1.943 6.110 46.969", "Si 0.018 1.820 47.286", "Ti 5.792 2.208 45.552", "Ti 3.868 4.408 46.861", "Ti 3.868 7.451 45.845", "Si 5.793 6.110 46.969", "Si 3.868 1.820 47.286", "Ti 1.943 5.149 49.510", "Ti 1.943 0.538 48.501", "Si 0.018 6.525 48.433", "Si 1.943 3.115 48.041", "Ti 0.018 7.388 50.852", "Ti 1.943 3.520 52.437", "Ti 0.018 2.761 49.760", "Si 0.018 1.816 52.369", "Si 1.943 6.098 52.033", "Si 1.943 1.393 50.919", "Si 0.018 4.810 51.255", "Ti 5.793 5.149 49.510", "Ti 5.793 0.538 48.501", "Si 3.868 6.525 48.433", "Si 5.793 3.115 48.040", "Ti 3.868 7.388 50.852", "Ti 5.793 3.520 52.437", "Ti 3.868 2.761 49.760", "Si 3.868 1.816 52.369", "Si 5.793 6.098 52.033", "Si 5.793 1.393 50.919", "Si 3.868 4.810 51.255"], "doped": ["Si 3.558 3.859 7.827", "Si 3.905 5.785 9.113", "Si 5.826 1.936 10.474", "Si 5.789 3.861 11.834", "Si 0.015 0.012 13.196", "Si 0.017 1.937 14.558", "Si 1.942 5.787 15.920", "Si 1.941 0.013 17.282", "Si 3.558 0.010 7.826", "Si 3.905 1.934 9.113", "Si 5.826 5.786 10.474", "Si 5.789 0.011 11.835", "Si 0.015 3.862 13.196", "Si 0.017 5.786 14.558", "Si 1.942 1.938 15.920", "Si 1.941 3.863 17.282", "Si 7.407 3.860 7.830", "Si 0.057 5.785 9.115", "Si 1.977 1.936 10.475", "Si 1.940 3.861 11.835", "Si 3.865 0.012 13.197", "Si 3.867 1.937 14.558", "Si 5.792 5.787 15.920", "Si 5.791 0.013 17.282", "Si 7.407 0.011 7.831", "Si 0.057 1.935 9.115", "Si 1.977 5.786 10.475", "Si 1.940 0.011 11.835", "Si 3.865 3.862 13.196", "Si 3.867 5.787 14.558", "Si 5.792 1.938 15.920", "Si 5.791 3.863 17.283", "H 2.086 3.859 7.619", "H 4.129 3.859 6.456", "H 2.086 0.010 7.614", "H 4.132 0.010 6.456", "H 0.270 3.860 6.455", "H 5.933 3.861 7.634", "H 5.932 0.012 7.639", "H 0.266 0.010 6.455", "Si 3.866 3.863 18.645", "Si 3.866 5.789 20.007", "Si 5.791 1.939 21.368", "Si 5.791 3.864 22.730", "Si 0.015 0.016 24.094", "Si 0.016 1.942 25.456", "Si 1.941 5.789 26.814", "Si 1.941 0.014 28.174", "Si 3.862 3.869 29.547", "Si 3.866 0.014 18.644", "Si 3.866 1.938 20.006", "Si 5.791 5.790 21.369", "Si 5.791 0.015 22.731", "Si 0.016 3.865 24.092", "Si 0.015 5.789 25.454", "Si 1.941 1.942 26.817", "Si 1.941 3.868 28.180", "Si 3.864 0.015 29.535", "Si 0.017 3.864 18.645", "Si 0.017 5.789 20.007", "Si 1.942 1.939 21.369", "Si 1.941 3.864 22.730", "Si 3.867 0.016 24.094", "Si 3.867 1.942 25.456", "Si 5.791 5.788 26.818", "Si 5.790 0.016 28.176", "Si 0.021 3.869 29.547", "Si 0.017 0.014 18.644", "Si 0.017 1.939 20.006", "Si 1.942 5.790 21.369", "Si 1.941 0.015 22.733", "Si 3.867 3.865 24.092", "Si 3.867 5.789 25.454", "Si 5.791 1.944 26.820", "Si 5.791 3.867 28.187", "Si 0.017 0.015 29.536", "Si 3.863 5.798 30.907", "Si 5.790 1.940 32.249", "Si 5.791 3.859 33.608", "Si -0.006 0.028 35.016", "Si -0.002 1.952 36.379", "Al 1.942 4.845 37.561", "Si 3.861 1.936 30.899", "Si 5.791 5.796 32.266", "Si 5.790 0.027 33.624", "Si 0.017 3.848 34.969", "Si -0.030 5.784 36.338", "Si 1.940 2.281 37.726", "Si 0.019 5.798 30.908", "Si 1.941 1.931 32.270", "Si 1.941 3.865 33.611", "Si 3.887 0.029 35.017", "Si 3.883 1.954 36.379", "Si 5.791 4.933 37.519", "Si 0.021 1.936 30.899", "Si 1.941 5.805 32.277", "Si 1.941 0.021 33.664", "Si 3.865 3.850 34.969", "Si 3.913 5.786 36.338", "Si 5.791 2.499 37.736", "Ti -0.025 6.107 39.032", "Ti 1.941 6.947 41.609", "Ti 1.942 2.288 40.572", "Si 0.012 0.566 40.449", "Si 1.941 4.865 40.215", "Si 1.941 0.169 38.916", "Si 0.036 3.566 39.341", "Ti 0.020 1.433 42.896", "Ti 1.942 5.260 44.537", "Ti 0.011 4.488 41.883", "Si 0.017 3.554 44.431", "Si 1.942 0.143 44.106", "Si 1.942 3.151 42.983", "Si 0.017 6.546 43.337", "Ti 3.909 6.107 39.032", "Ti 5.791 6.932 41.605", "Ti 5.790 2.298 40.543", "Si 3.870 0.566 40.449", "Si 5.791 4.835 40.219", "Si 5.791 0.237 38.927", "Si 3.848 3.566 39.341", "Ti 3.864 1.433 42.896", "Ti 5.791 5.259 44.535", "Ti 3.872 4.488 41.883", "Si 3.867 3.554 44.431", "Si 5.792 0.145 44.103", "Si 5.791 3.139 42.981", "Si 3.867 6.546 43.337", "Ti 1.942 2.207 45.547", "Ti 0.017 4.408 46.854", "Ti 0.016 7.451 45.840", "Si 1.942 6.111 46.969", "Si 0.018 1.819 47.283", "Ti 5.792 2.206 45.550", "Ti 3.868 4.408 46.854", "Ti 3.869 7.451 45.840", "Si 5.792 6.111 46.969", "Si 3.867 1.819 47.283", "Ti 1.943 5.148 49.511", "Ti 1.943 0.538 48.500", "Si 0.018 6.524 48.431", "Si 1.943 3.116 48.037", "Ti 0.018 7.388 50.852", "Ti 1.943 3.520 52.437", "Ti 0.019 2.762 49.758", "Si 0.018 1.816 52.369", "Si 1.943 6.098 52.034", "Si 1.943 1.393 50.920", "Si 0.018 4.810 51.255", "Ti 5.792 5.149 49.509", "Ti 5.792 0.538 48.501", "Si 3.867 6.524 48.431", "Si 5.792 3.116 48.037", "Ti 3.868 7.388 50.852", "Ti 5.793 3.520 52.437", "Ti 3.867 2.762 49.758", "Si 3.868 1.816 52.369", "Si 5.793 6.098 52.034", "Si 5.793 1.393 50.920", "Si 3.868 4.810 51.255"]}, "notes_on_the_results": {"warnings": ["On some of the other sites r²SCAN's Fermi level reaches a band edge, which limits their shifts."]}, "run_times": ["r²SCAN relaxation in our DFT code, 29 runs (160 to 320 atoms): 184 to 568 s each on 16 vCPUs (AMD EPYC).", "search of the dopant's sites with the learned potential PET-MAD (160 atoms): 680 s on 16 vCPUs (AMD EPYC).", "r²SCAN single point in our DFT code, 29 runs (2 to 320 atoms): 3 to 651 s each on 16 vCPUs (AMD EPYC).", "HSE06 single point in our DFT code, 10 runs (160 atoms): 280 to 538 s each on 32 vCPUs (AMD EPYC).", "r²SCAN band edges of a bulk crystal in our DFT code, 2 runs (2 atoms): 5 s each on 16 vCPUs (AMD EPYC).", "HSE06 band edges of a bulk crystal in our DFT code (2 atoms): 7 s on 16 vCPUs (AMD EPYC)."]}